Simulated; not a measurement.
{"material": "amorphous Al₅₆Si₂₆Zn₁₈ oxide", "family": "silicate glasses and oxynitrides", "design": {"base": "Al", "second": "Si", "second_percent": 26, "third": "Zn", "third_percent": 18, "fourth": null, "fourth_percent": 0, "nitrogen": 0}, "nominal_atomic_percent": {"Al": 22.05, "O": 60.63, "Si": 10.24, "Zn": 7.09}, "method": "One cell of this glass, which learned potentials quenched from the melt and DFT then relaxed. One cell's values scatter about the glass's. Springs kept the hot anions from pairing. So fast a quench leaves more disorder than a real glass has, and the composition may really crystallise or unmix. VASP then calculated the cells in r²SCAN+rVV10 at one k-point, without spin. A cell counts as relaxed if no force is over 0.15 eV/Å. A learned potential proposes how the ions follow a strain or a field, and directions in which it slides are pinned. That can leave one cell's modulus a fifth too high. The moduli are Voigt's averages, an upper bound. Neighbours are counted within 1.32 times the cation's usual distance to its three nearest anions, and their means are over the cations. The mean bond length averages each kind of bond's median. The formation energy is from the elements' crystals and molecules, whose runs had their own cutoff and k-meshes, with no correction. The electrons' responses are plain r²SCAN's. The spectrum is of independent electrons on a finer mesh, with the empty bands raised by HSE06's shift. Tauc's line is fitted where α is 30,000 to 200,000 per cm, and no gap is given where it ends well below the cells' lowest transitions. The index is at 633 nm, from ε∞ in a finite field, with that spectrum's dispersion.", "check_against_measurements": {"summary": "Against measurements on dense films and bulk glasses of oxides and oxynitrides, this method's mean error, and its root-mean-square error in a change, were: density 1% low and 5% (45 cases); Young's modulus 18% low and 21% (29 cases); index 1% high and 3% (34 cases); dielectric constant κ 3% low and 37% (76 cases); Tauc gap 13% low and 23% (31 cases, and 1 with no value). Over amorphous materials of all sorts, they were 1% high and 2% for 50 bond lengths, and 1% high and 13% for 53 coordination numbers. No formation energy or thermal conductivity was compared.", "properties": {"density": {"bar": "met", "least_change_taken_as_resolved": "12%"}, "Young's modulus": {"bar": "missed, with an error in a change of 21% (23% among films), against a bar of 11% and 64% for predicting no change", "least_change_taken_as_resolved": "26%"}, "refractive index": {"bar": "missed, with an error in a change of 4.1% among films, against a bar of 3.5% and 19% for predicting no change", "least_change_taken_as_resolved": "7%"}, "dielectric constant κ": {"bar": "missed, with an error in a change of 37% (45% among films), against a bar of 15% and 90% for predicting no change", "least_change_taken_as_resolved": "57%"}, "Tauc gap": {"bar": "missed, with an error in a change of 23%, against a bar of 9% and 39% for predicting no change", "least_change_taken_as_resolved": "26%"}, "mean bond length": {"bar": "missed, with an error in a change of 2.7% among films, against a bar of 2% and 22% for predicting no change", "least_change_taken_as_resolved": "4%"}, "mean coordination number": {"bar": "missed, with an error in a change of 13% (15% among films), against a bar of 10% and 69% for predicting no change", "least_change_taken_as_resolved": "17%"}}}, "atoms_in_the_cell": {"Al": 22, "O": 60, "Si": 10, "Zn": 7}, "density_g_per_cm3": 3.185, "youngs_modulus_gpa": 107.374, "mean_coordination": 4.41, "mean_bond_length_angstrom": 1.801, "formation_energy_ev_per_atom": -2.888, "static_dielectric_constant": 8.011, "refractive_index": 1.642, "tauc_gap_ev": 4.786, "bulk_modulus_gpa": 78.996, "shear_modulus_gpa": 42.158, "electronic_dielectric_constant": 2.654, "hse06_gap_between_levels_at_gamma_ev": 5.169, "failures": [], "structure_from_the_learned_potential": {"cubic_cell_side_angstrom": 10.631, "positions_angstrom": {"Al": [[6.483, 10.317, 4.428], [4.255, 3.277, 4.645], [7.403, 3.862, 1.672], [0.65, 10.171, 9.774], [0.826, 0.353, 4.252], [0.83, 8.977, 6.668], [5.568, 5.325, 9.907], [3.482, 1.135, 10.194], [9.987, 7.367, 2.881], [7.356, 7.299, 5.6], [8.846, 9.884, 5.704], [9.325, 6.633, 7.6], [10.109, 3.438, 0.148], [1.262, 2.342, 9.121], [4.881, 5.824, 4.256], [2.419, 5.114, 10.17], [8.514, 6.31, 0.108], [8.782, 1.103, 10.501], [4.824, 8.31, 2.739], [8.788, 1.233, 3.038], [3.637, 5.252, 1.954], [3.917, 3.627, 7.92]], "O": [[5.635, 4.341, 5.115], [1.18, 3.73, 5.149], [8.258, 10.61, 4.144], [3.485, 3.058, 6.251], [8.211, 2.933, 3.188], [9.975, 5.298, 0.452], [7.121, 5.183, 0.077], [3.367, 2.507, 9.106], [6.269, 0.564, 2.649], [0.284, 3.482, 1.822], [1.291, 9.442, 8.302], [4.119, 1.33, 1.13], [8.299, 5.949, 6.366], [1.746, 0.894, 10.034], [0.788, 8.228, 2.647], [6.533, 8.283, 2.166], [6.124, 1.211, 8.098], [4.08, 4.943, 0.227], [9.546, 10.21, 9.747], [4.411, 10.387, 9.548], [7.457, 5.405, 2.563], [7.254, 9.048, 5.66], [4.318, 1.824, 3.698], [1.185, 3.866, 10.027], [4.93, 9.434, 4.122], [6.359, 6.838, 4.227], [4.523, 6.573, 2.627], [4.017, 8.247, 7.648], [3.68, 4.501, 3.537], [3.891, 6.76, 5.355], [8.904, 0.409, 1.513], [9.677, 8.334, 7.011], [10.618, 9.905, 5.377], [1.174, 2.291, 7.419], [1.491, 9.192, 0.345], [8.425, 2.891, 0.54], [3.451, 8.765, 1.812], [10.351, 1.525, 3.726], [6.452, 9.162, 8.479], [10.561, 5.721, 3.081], [7.563, 2.982, 6.642], [1.764, 7.202, 6.826], [2.06, 1.187, 5.2], [1.891, 10.456, 2.946], [8.626, 7.526, 3.983], [2.718, 4.93, 8.134], [5.3, 7.022, 9.531], [1.959, 5.529, 1.326], [7.04, 0.302, 10.316], [2.471, 9.168, 5.683], [6.241, 1.102, 5.49], [5.808, 3.162, 1.933], [6.185, 6.946, 6.988], [0.059, 5.62, 7.886], [8.607, 7.101, 9.168], [8.723, 7.353, 1.555], [5.434, 4.397, 8.375], [8.403, 0.404, 7.005], [10.137, 2.055, 9.691], [1.948, 6.738, 9.474]], "Si": [[5.54, 7.793, 8.158], [7.453, 7.0, 2.859], [1.833, 2.581, 6.021], [1.562, 6.074, 8.005], [5.963, 10.614, 9.14], [1.899, 9.152, 1.936], [5.158, 1.722, 2.268], [0.436, 5.086, 1.721], [3.213, 7.856, 6.234], [7.137, 1.414, 6.818]], "Zn": [[10.572, 3.427, 3.799], [2.761, 8.582, 9.401], [7.304, 9.933, 1.457], [7.273, 3.303, 4.735], [3.463, 0.028, 4.314], [6.761, 4.811, 6.993], [8.58, 9.087, 8.602]]}}, "structure_relaxed_by_dft": {"cubic_cell_side_angstrom": 10.611, "positions_angstrom": {"Al": [[6.474, 10.302, 4.42], [4.25, 3.268, 4.641], [7.396, 3.865, 1.656], [0.63, 10.152, 9.758], [0.826, 0.354, 4.245], [0.824, 8.963, 6.653], [5.556, 5.308, 9.9], [3.47, 1.13, 10.174], [9.975, 7.352, 2.896], [7.351, 7.289, 5.581], [8.83, 9.859, 5.691], [9.306, 6.608, 7.57], [10.097, 3.423, 0.14], [1.27, 2.333, 9.103], [4.871, 5.812, 4.243], [2.411, 5.105, 10.155], [8.5, 6.301, 0.106], [8.762, 1.104, 10.482], [4.816, 8.299, 2.725], [8.776, 1.234, 3.039], [3.62, 5.244, 1.954], [3.911, 3.615, 7.904]], "O": [[5.626, 4.338, 5.11], [1.163, 3.747, 5.144], [8.246, 10.577, 4.128], [3.472, 3.056, 6.241], [8.216, 2.94, 3.179], [9.954, 5.287, 0.452], [7.108, 5.174, 0.09], [3.342, 2.497, 9.083], [6.264, 0.56, 2.647], [0.285, 3.465, 1.815], [1.276, 9.425, 8.289], [4.123, 1.328, 1.118], [8.29, 5.928, 6.326], [1.738, 0.886, 10.031], [0.813, 8.186, 2.659], [6.522, 8.265, 2.147], [6.109, 1.21, 8.074], [4.068, 4.928, 0.233], [9.508, 10.181, 9.734], [4.392, 10.361, 9.527], [7.456, 5.39, 2.568], [7.229, 9.036, 5.657], [4.31, 1.819, 3.689], [1.181, 3.856, 10.006], [4.928, 9.411, 4.112], [6.344, 6.831, 4.213], [4.514, 6.564, 2.613], [4.016, 8.235, 7.627], [3.675, 4.49, 3.532], [3.883, 6.737, 5.345], [8.902, 0.417, 1.513], [9.652, 8.31, 6.983], [10.598, 9.883, 5.361], [1.15, 2.286, 7.404], [1.458, 9.16, 0.349], [8.411, 2.887, 0.528], [3.453, 8.759, 1.783], [10.327, 1.528, 3.743], [6.442, 9.144, 8.472], [10.525, 5.693, 3.093], [7.565, 2.994, 6.634], [1.758, 7.196, 6.811], [2.055, 1.194, 5.188], [1.885, 10.438, 2.939], [8.61, 7.52, 3.989], [2.719, 4.922, 8.116], [5.287, 7.005, 9.521], [1.951, 5.518, 1.329], [7.017, 0.315, 10.305], [2.471, 9.161, 5.667], [6.237, 1.116, 5.471], [5.809, 3.158, 1.928], [6.187, 6.927, 6.979], [0.057, 5.6, 7.869], [8.584, 7.07, 9.138], [8.72, 7.341, 1.558], [5.423, 4.382, 8.373], [8.398, 0.41, 6.986], [10.124, 2.037, 9.666], [1.943, 6.726, 9.457]], "Si": [[5.532, 7.776, 8.146], [7.44, 6.988, 2.854], [1.816, 2.588, 6.009], [1.559, 6.061, 7.985], [5.948, 10.6, 9.125], [1.897, 9.134, 1.93], [5.156, 1.718, 2.263], [0.428, 5.073, 1.723], [3.209, 7.844, 6.214], [7.134, 1.425, 6.802]], "Zn": [[10.517, 3.436, 3.801], [2.761, 8.577, 9.398], [7.309, 9.91, 1.453], [7.28, 3.336, 4.725], [3.467, 0.032, 4.332], [6.751, 4.81, 6.993], [8.553, 9.06, 8.583]]}}, "run_times": ["melt and quench on the learned potential PET-MAD-S 1.6 (with VASP's single points, to correct its pressure), 6 runs (99 to 102 atoms): 4,680 to 6,276 s each on 4 vCPUs (AMD EPYC, Intel Xeon).", "r²SCAN+rVV10 relaxation in VASP, 6 runs (99 to 102 atoms): 518 to 688 s each on 16 vCPUs (AMD EPYC, Intel Xeon).", "r²SCAN response to a field in VASP, 4 runs (99 to 102 atoms): 630 to 1,247 s each on 16 vCPUs (AMD EPYC, Intel Xeon).", "r²SCAN+rVV10 force constants in VASP, 4 runs (99 to 102 atoms): 782 to 1,188 s each on 16 vCPUs (AMD EPYC, Intel Xeon).", "r²SCAN+rVV10 elastic constants in VASP, 6 runs (99 to 102 atoms): 1,456 to 2,334 s each on 16 vCPUs (AMD EPYC, Intel Xeon).", "HSE06 levels in VASP, 4 runs (99 to 102 atoms): 113 to 222 s each on 16 vCPUs (AMD EPYC, Intel Xeon).", "r²SCAN optical spectrum in VASP, 4 runs (99 to 102 atoms): 284 to 606 s each on 16 vCPUs (AMD EPYC, Intel Xeon)."]}